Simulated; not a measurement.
{"formula": "ZrTaC2", "space_group": "P4/mmm", "property": "optical response and colour of a metal", "method": {"name": "r²SCAN", "program": "dft", "known_error": "In our tests on 21 metals, its reflectance near 633 nm missed the measured one by 4 percentage points in the median, but by 19 to 28 in copper, TiN and AuAl₂, and in an earlier test by 38 in VN."}, "notes": ["The spectrum is that of independent particles, without local fields or spin–orbit coupling. The free electrons' damping isn't calculated, but taken as 0.1 eV. The transitions between bands are smeared by 0.1 eV, and their lifetimes, which would smooth peaks and dips, are left out.", "A reflectance is a flat surface's at normal incidence, and the colour is that of its mirror reflection in daylight. They and ε are means over polarisations. The film is free-standing and has that mean ε, and the sunlight is AM1.5G. The sphere is far smaller than the wavelength, and a value for a range is a mean over photon energy. The dip is the lowest clear local minimum from 390 to 750 nm, and its place is only rough.", "The lowest plasmon is taken as the first energy at which ε₁ rises through zero with an ε₂ under 2, or under 5 if that zero is sharp. The strongest peak of energy loss can lie far higher. Over 8 eV ε₁ often grazes zero, so the plasmon can be many eV wide, and another zero could have counted. Its energy hasn't been tested against measurement."], "structure": {"cell": {"a": 3.239, "c": 4.565}, "sites": [["Zr", "1a", 0, 0, 0], ["Ta", "1d", 0.5, 0.5, 0.5], ["C", "1b", 0, 0, 0.5], ["C", "1c", 0.5, 0.5, 0]], "relaxed_in": "r²SCAN", "starting_structure": "a calculated one from the Open Quantum Materials Database"}, "values": {"unscreened_plasma_energy_of_free_electrons_eV": 6.49, "least_unscreened_plasma_energy_over_polarisations_eV": 6.39, "polarisation_of_plasmon_and_onset": "none, as they are those of the mean ε", "lowest_plasmon_eV": 22.06, "interband_onset_eV": null, "reflectance_percent": {"450 nm": 34, "550 nm": 26, "633 nm": 27, "650 nm": 28}, "permittivity_at_633_nm": {"ε1": 1.8, "ε2": 5.4}, "dip_in_reflectance": {"wavelength_nm": 590, "reflectance_percent": 25}, "interband_ε2": {"0.5 eV": 14, "0.75 eV": 11, "1 eV": 7.7, "1.25 eV": 5.5, "1.5 eV": 4.8, "2 eV": 4.9, "3 eV": 9.8, "5 eV": 13}, "colour_CIELAB": {"L*": 59, "a*": 2, "b*": -9, "C*": 10}, "sunlight_absorbed_by_an_opaque_piece_percent": 45, "daylight_through_a_10_nm_film_percent": 55, "width_of_hyperbolic_range_eV": 0.0, "absorption_of_a_small_sphere_in_water_um2_per_um3": {"400 to 700 nm": 14, "700 to 1350 nm": 13}, "mean_interband_ε2_from_800_to_2500_nm": 8.4}, "ground_state": {"method": "r²SCAN", "program": "dft", "energy_above_hull_meV_per_atom": 49, "magnetic_order": "none"}, "notes_on_the_results": {"notes": ["The free electrons' plasma energy is 6.49 eV (6.4 across c and 6.7 along c). The mean ε₁ first rises through zero at 1.83 eV, but with an ε₂ of 5.4 that is too damped to count as a plasmon. The lowest zero that is sharp, or has little loss, is the plasmon at 22.06 eV.", "Up to 8 eV, the mean ε₂ of the transitions between bands has a local peak of 14 at 4.3 eV. It is already over 1 at 0.3 eV, the lowest energy that is looked at, so no onset is given. A clear window, in which it stays under 1 just above the plasmon, is looked for only where the plasmon lies under 5 eV.", "At 633 nm, depending on the polarisation, it reflects 28% across c and 25% along c, a contrast of 2 points by the unrounded values.", "Between 0.5 and 5 eV, a small sphere of it in water absorbs with its most prominent peak at 1.69 eV, where its cross-section for each volume is 32 μm² per μm³ and ε is −3.2 + 4.9i for the polarisation that absorbs most. The sphere's plasmon needs ε₁ near −3.5 and a small ε₂.", "From 6.18 eV to 7.13 eV, ε₁ is negative for one polarisation and positive for another, and that is the widest of several such stretches. But to count as hyperbolic it has to be larger in size than ε₂ in both, and no such range is 0.05 eV wide. Within that stretch it comes nearest at 7.00 eV, where ε is 0.79 + 7.8i across c and −0.21 + 7.4i along c.", "The remaining notes are on the crystal's structure and ground state.", "The crystal lies 49 meV per atom above another structure of this formula, one from the Materials Project in space group R-3m."]}, "run_times": {"this_property": ["r²SCAN single point with independent-particle optics (4 atoms, 1,210 k-points, 27 empty bands, k·p interpolation between the k-points): 3.8 min on 4 vCPUs (AMD EPYC)."]}}